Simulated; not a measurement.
{"formula": "Ca2SnSe3", "space_group": "P-3m1", "property": "refractive index and optical absorption", "method": {"name": "r²SCAN+rVV10 by independent particles, moved to HSE06's gap, without excitons, local fields, phonons or spin–orbit coupling", "program": "dft", "known_error": "In our tests on 54 crystals with direct gaps over 1.2 eV, it missed the refractive index measured below the gap by 3% on average, while Abbe numbers were about a quarter too high, and absorption near the edge was often only half the measured."}, "notes": ["The onsets share the error of HSE06's gap. In our tests on 150 semiconductors to which it gave 1 to 4 eV, HSE06 missed the measured gap by 0.3 eV on average, and was up to about 1 eV too narrow in ionic ones.", "The remaining notes are on the crystal's structure and ground state.", "The gap in r²SCAN+rVV10 is typically 20 to 30% too narrow, by our tests."], "caution": "Some of these results are doubtful; see the notes after them.", "values": {"refractive_index_at_long_wavelengths": 2.77, "electronic_permittivity": 7.67, "refractive_index_at_589_nm": 3.1, "refractive_index_at_589_nm_by_polarisation": {"across c": 3.09, "along c": 3.11}, "birefringence_at_long_wavelengths": 0.016, "birefringence_at_589_nm": 0.021, "abbe_number": null, "onset_of_direct_absorption_at_1_per_μm_eV": 2.3, "onset_above_band_gap_eV": 0.45, "onset_of_direct_absorption_at_10_per_μm_eV": 3.08, "direct_absorption_at_589_nm_per_μm": 0.59, "efficiency_of_an_ideal_solar_cell_0.5_μm_thick_by_direct_absorption_percent": 16.3}, "structure": {"cell": {"a": 4.199, "c": 10.391}, "sites": [["Ca", "2d", "1/3", "2/3", 0.3366], ["Sn", "1a", 0, 0, 0], ["Se", "1b", 0, 0, 0.5], ["Se", "2d", "1/3", "2/3", 0.8265]], "relaxed_in": "r²SCAN+rVV10", "starting_structure": "a calculated one from the Open Quantum Materials Database"}, "ground_state": {"method": "r²SCAN+rVV10", "program": "dft", "energy_above_hull_meV_per_atom": 48, "magnetic_order": "none"}, "notes_on_the_results": {"notes": ["Every transition is moved up by 0.24 eV, which makes the least direct gap 1.85 eV, as in HSE06. That is also its band gap.", "The transition across r²SCAN+rVV10's least direct gap, at A, is allowed: its Kane energy 2|p|²/m is 1.06 eV, as a mean over polarisations (0.00 across c and 3.2 along c).", "Direct absorption that is under 1 per μm, but can still matter in a thick piece, begins at the least direct gap of 1.85 eV.", "Some polarisation reaches 1 per μm at 1.95 eV, and at 2.55 eV all of them do, a spread of 0.60 eV. By axis, it is first reached at 2.55 eV across c and 1.95 eV along c.", "Up to 9 eV, the mean ε₂, smoothed by 0.1 eV, has a peak of 19 at 4.4 eV.", "Light of 589 nm lies above the direct gap, so the index there is the real part of a complex one, which we haven't tested and which can change fast with the wavelength. The mean index rises by 0.3025 from 656 to 486 nm, for an Abbe number of 7.0, which doesn't count, since the crystal absorbs at or near those wavelengths.", "Sunlight (AM1.5G) offers 18.3 mA/cm² above the band gap of 1.85 eV, of which a film 500 nm thick on a mirror, with no reflection at its front, absorbs 11.5. With only the radiative loss of a perfect absorber with that gap, a film's efficiency would be 16.3%.", "Spin–orbit coupling, which is left out, narrows the least direct gap by 0.06 eV, and may move the onsets by as much."]}, "run_times": {"this_property": ["HSE06 single point (6 atoms, 72 k-points): 10 s on 16 vCPUs (AMD EPYC).", "r²SCAN+rVV10 single point with independent-particle optics (6 atoms, 144 k-points, 81 bands, k·p interpolation between the k-points): 53 s on 4 vCPUs (Intel Xeon).", "r²SCAN+rVV10 single point with independent-particle optics (6 atoms, 144 k-points, 1 k-point for the optics, 22 empty bands): 19 s on 4 vCPUs (Intel Xeon).", "Together these used 7.5 vCPU-minutes."]}}